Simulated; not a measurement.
{"formula": "Hf2Ti3Ni2", "space_group": "C2/m", "property": "magnetic ground state among collinear orders", "method": {"name": "r²SCAN", "program": "dft", "known_error": "On metals with no moment on V to Ni or in an f shell in our tests, it told rightly whether a magnet has a net moment or is an antiferromagnet in 4 of 7, gave moments to 7 of 18 that have no magnetic order, and made weak magnets' moments several times too large. Its competing phases and elements may have used any of our builds. Put on one zero, their energies agreed within 0.13 meV per atom in nine of ten, but about one magnetic run in fifty ended in another state."}, "notes": ["The moments are spins alone, and a site's is that within a sphere whose radius is about 0.4 of its atom's shortest bond.", "A label such as Ti1 counts that element's sites, in the structure's order.", "The values with spin–orbit coupling rest on a further run, with no atom moved and the spins started along c. All the others leave it out.", "r²SCAN can give a metal moments that are too large, or that the real one lacks, and can choose the wrong order."], "caution": "Some of these results are doubtful; see the notes after them.", "values": {"magnetic_order": "antiferromagnetic", "kind_of_order_is_decided_in_this_method": true, "net_moment_μB_per_formula_unit": 0.0, "site_moments_μB": {"Ti1": [0.49, -0.49], "Ti2": [0.15, -0.15]}, "with_spin_orbit": {"sizes_of_spin_moments_μB": {"Ti": {"from": 0.15, "to": 0.49}}}, "without_it_on_the_same_k_points": {"sizes_of_spin_moments_μB": {"Ti": {"from": 0.15, "to": 0.49}}}, "list_of_orders": [{"order": "the ground state's order (spins opposed in all of the Ti1–Ti1 pairs at 4.12 Å, half at 5.42 Å, half at 6.35 Å and all at 6.40 Å)", "energy_meV_per_magnetic_atom": -10.1}, {"order": "spins opposed in none of the Ti1–Ti1 pairs at 4.12 Å, all at 5.42 Å, none at 6.35 Å and all at 6.40 Å", "energy_meV_per_magnetic_atom": -9.5}, {"order": "spins opposed in none of the Ti1–Ti1 pairs at 4.12 Å, none at 5.42 Å, all at 6.35 Å and all at 6.40 Å", "energy_meV_per_magnetic_atom": -7.2}, {"order": "spins opposed in all of the Ti1–Ti1 pairs at 4.12 Å, half at 5.42 Å, half at 6.35 Å and none at 6.40 Å", "energy_meV_per_magnetic_atom": -6.4}, {"order": "parallel spins", "energy_meV_per_magnetic_atom": 0}]}, "structure": {"cell": {"a": 10.03, "b": 4.121, "c": 6.402, "beta": 117.88}, "sites": [["Hf", "4i", 0.3615, 0, 0.2119], ["Ti", "2a", 0, 0, 0], ["Ti", "4i", 0.1301, 0, 0.4576], ["Ni", "4i", 0.363, 0, 0.7983]], "relaxed_in": "r²SCAN", "starting_structure": "a calculated one from the Alexandria database"}, "ground_state": {"method": "r²SCAN", "program": "dft", "energy_above_hull_meV_per_atom": 70}, "notes_on_the_results": {"notes": ["By their coarse meshes of k-points, the list's energies can be several meV off.", "Spins are opposed in all of the Ti1–Ti1 pairs at 4.12 Å and in half at 5.42 Å. The spins form alternating (1 1 −1) layers, 3.4 Å apart.", "This is the lowest state found from seven collinear starts. The list's distances and energies, per magnetic atom, are from rougher runs with fewer k-points, on the structure relaxed from parallel spins. With the full k-points, and relaxed only where that promised a gain, this state lies 10.6 meV per magnetic atom below parallel spins. Relaxing this order promised next to no gain, so its structure is the one to which the parallel start relaxed. The list leaves out further states, from +1.1 up. The atoms that count as magnetic here are 1/3 of the Ti."]}}